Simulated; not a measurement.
{"formula": "SrLaMg2Co", "space_group": "P4/mmm", "property": "plasma frequency and Fermi velocity", "method": {"name": "r²SCAN", "program": "The DFT code and BoltzTraP2 26.3.1", "known_error": "In our tests on 28 metals, its plasma frequencies missed the measured ones by 13% in the median and were mostly too high, most of all in the magnets Fe and FeSn, at 1.7 and 2.6 times the measured."}, "notes": ["BoltzTraP2 interpolated the bands from 3349 irreducible k-points. The sums over the Fermi surface are at 300 K, without spin–orbit coupling. The plasma frequency is Drude's, unscreened. All electrons are taken to have one mean free path λ, which isn't calculated. Correlations that make electrons heavier are left out.", "These are the figures of the magnetic order that is given, and can change much with that order.", "The remaining notes are on the crystal's structure and ground state.", "r²SCAN puts the magnetic metals Cr, Fe and Co too low in energy beside many of their compounds, so one that has been made can seem unstable, most of all where that element is among its competing phases.", "r²SCAN can give a metal moments that are too large, or that the real one lacks, and can choose the wrong order."], "values": {"plasma_frequency_eV": 3.02, "rms_fermi_velocity_1e5_m_per_s": 4.35, "resistivity_times_mean_free_path_1e-16_ohm_m2": 25.1, "lowest_plasma_frequency_eV": 2.46, "highest_plasma_frequency_eV": 3.9, "resistivity_times_mean_free_path_along_best_axis_1e-16_ohm_m2": 15.3, "resistivity_times_mean_free_path_along_worst_axis_1e-16_ohm_m2": 36.8}, "structure": {"cell": {"a": 5.33, "c": 4.984}, "sites": [["Sr", "1a", 0, 0, 0], ["La", "1c", 0.5, 0.5, 0], ["Mg", "2e", 0, 0.5, 0.5], ["Co", "1d", 0.5, 0.5, 0.5]], "relaxed_in": "r²SCAN", "starting_structure": "a calculated one from the Alexandria database"}, "ground_state": {"method": "r²SCAN", "program": "dft", "energy_above_hull_meV_per_atom": 98, "magnetic_order": "antiferromagnetic"}, "notes_on_the_results": {"notes": ["The plasma frequency is 2.46 eV in the ab plane and 3.90 along c, with a root mean square of 3.02. On their own k-mesh, these sums have 0.52 states per eV and atom at the Fermi level.", "The resistivity times λ is 36.8 × 10⁻¹⁶ Ω m² in the ab plane and 15.3 along c, with a harmonic mean of 25.1."]}, "run_times": {"this_property": ["r²SCAN single point with band energies, 15 runs (10 atoms, 7×7×7 k-mesh, spin-polarised): from 15 s (bands at 40 k-points) to 54 s (bands at 837 k-points) on 16 vCPUs (AMD EPYC), summing to 9.9 min.", "BoltzTraP2, band interpolation and Boltzmann transport, 5 runs (10 atoms): from 5 s (12 bands, 40 irreducible k-points) to 16 s (14 bands, 1,183 irreducible k-points) on 4 vCPUs (AMD EPYC), summing to 37 s.", "BoltzTraP2, band interpolation and Boltzmann transport (10 atoms, 14 bands, 3,349 irreducible k-points): 58 s on 32 vCPUs (AMD EPYC).", "Together these used 3.2 vCPU-hours."]}}